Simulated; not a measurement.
{"material": "amorphous SiO₂/largely crystalline HfO₂ with an oxide layer of 50% Li and 50% Sc", "family": "dipole layers between amorphous silica and largely crystalline hafnia", "design": {"dopant": "Sc", "codopant": "Li", "share": 50}, "added_cations_1e14_per_cm2": {"Li": 3.63, "Sc": 3.63}, "method": "Learned potentials made this structure. NEP89 quenched the two films, and PET-MAD relaxed them, and then, with every mass set to 25 u, melted the middle of the stack at 5000 K, held it at 3200 K for 4.5 ps, cooled it to 1400 K in 9 ps and then to 100 K, and relaxed it. r²SCAN at 500 eV (PAW, Γ point, dipole correction) then relaxed it for up to 12 steps, towards 0.12 eV/Å. Atoms tagged 0 stayed where the potentials put them, and those tagged 2 moved as one body. The undoped stacks' and crystalline oxides' values were calculated beforehand in the DFT code, with the same PAW files. A threshold shift is the vacuum step of a blank, which is the same stack with a layer of HfO₂, less this stack's.", "check_against_measurements": "This method missed its check: for six elements, differences between mean shifts were 0.32 V off, where 0.25 was allowed and predicting no change gives 0.44. That supports a large change's direction, and not its size. The other quantities are unchecked. No measured shift was compared for Li. Measured with Sc alone, in other stacks: −0.05 V for a whole film of its oxide, with fixed charge taken out (Adachi et al., ECS Transactions 11(4), 157, 2007).", "limits": "There is no silicon channel, gate metal or fixed charge, and the layer was put at the interface by hand. The potentials have no explicit long-range electrostatics. PET-MAD's energies favour large dipoles more than r²SCAN's do, so it probably exaggerates differences between layers. The slab's free faces can set its gap. The melt's height is fixed by an assumed volume for each oxide, which the added thickness mostly repeats.", "note": "This is one small glass. Its step scatters from glass to glass by 0.6 to 1.2 V, depending on the layer, so only the mean of many is a prediction. A state's shares are as the DFT code divides it among the atoms, and another division would give other shares.", "zero_of_the_shifts": "The blank only adds HfO₂ to HfO₂, which should shift nothing, yet its vacuum step lies 0.26 ± 0.05 V from that of the stack with no layer, for an unknown cause. So the zero of these shifts is unsure by about that much, and those from the blank were mostly more negative than the measured ones.", "threshold_shift_of_all_cells_V": {"mean": -0.654, "standard_error": 0.082, "cells": 128, "mean_from_the_stack_with_no_layer": -0.389}, "r2SCAN": {"vacuum_step_hafnia_less_silica_eV": -0.624, "slab_gap_eV": 4.495, "highest_filled_state_shares": {"Si": 0.0, "O": 0.95, "Hf": 0.05, "Li": 0.0, "Sc": 0.0}, "lowest_empty_state_shares": {"Si": 0.03, "O": 0.4, "Hf": 0.48, "Li": 0.0, "Sc": 0.09}, "threshold_shift_V": -1.159, "largest_force_left_eV_per_angstrom": 0.094, "dopants": {"Li": {"effective_coordination_number": 3.25, "oxygen_bond_angstrom": 2.018, "share_of_its_oxygens_on_Si": 0.71, "share_of_its_oxygens_on_Hf": 0.5}, "Sc": {"effective_coordination_number": 4.76, "oxygen_bond_angstrom": 2.074, "share_of_its_oxygens_on_Si": 0.76, "share_of_its_oxygens_on_Hf": 0.35}}, "Si_O_Si_bridges": 37, "oxygens_on_one_Si": 22, "O_O_bonds": 0}, "structure_from_the_learned_potentials": {"cell_angstrom": [10.5, 10.5, 28.0], "elements": "Si Si Si O O Si O Si O O O O O Si O Si O Si O O O Si O O Si O O O O O Si Si Si O Si Si O Si O O O O Si O Si O O O O O Si Si O O O Si Si O O O Si O O Si O O O O O O O O O O Hf O Hf Hf Hf O O Hf O O O O O O Hf Hf O Hf Hf O O Hf Hf O O Hf Hf Hf O O O Hf O Hf O Hf Hf O O O O O Hf O O Hf O O O O O O O O O O Hf O O O O O Hf O O Hf O O O Hf O O O Li Li Sc Li O O Li O O Sc Sc Sc O", "tags": "0111111110000101010111011111001000110011111001111100000000010000100101112111222211211221122121221212212121112212111211221111212112112221212222211111111111111111", "positions_angstrom": [[6.223, 4.49, 6.499], [5.864, 4.26, 9.608], [8.222, 2.481, 9.849], [3.678, 6.597, 13.225], [1.222, 10.398, 12.528], [2.777, 5.272, 13.272], [9.683, 3.159, 9.973], [2.907, 1.886, 15.828], [1.634, 9.652, 15.581], [4.187, 0.811, 5.849], [7.568, 8.087, 5.95], [6.368, 3.982, 8.027], [7.666, 4.291, 5.751], [6.351, 9.317, 14.642], [9.73, 7.758, 7.432], [4.206, 2.822, 11.897], [4.166, 2.169, 8.043], [9.249, 2.905, 14.812], [9.373, 4.705, 7.686], [5.808, 3.238, 16.885], [3.728, 3.97, 12.979], [2.236, 8.491, 9.705], [4.89, 8.663, 6.304], [2.562, 0.945, 17.182], [9.163, 8.223, 15.186], [5.504, 5.854, 9.787], [6.348, 8.505, 13.268], [7.65, 8.91, 15.593], [3.679, 10.112, 8.142], [10.27, 10.38, 7.159], [7.63, 0.366, 8.92], [9.988, 9.17, 8.173], [6.169, 7.696, 6.759], [6.127, 0.39, 8.324], [5.219, 7.468, 9.477], [0.81, 5.918, 10.906], [9.416, 6.224, 5.402], [9.2, 7.764, 5.897], [8.27, 1.772, 8.35], [0.766, 5.067, 9.502], [3.587, 7.685, 9.124], [2.641, 9.781, 10.551], [2.677, 0.21, 11.888], [8.571, 9.499, 8.85], [10.389, 3.931, 8.698], [5.517, 8.237, 10.845], [7.719, 0.992, 10.508], [7.208, 3.647, 10.316], [9.864, 6.217, 11.6], [7.71, 3.371, 15.049], [9.216, 4.729, 6.055], [3.746, 9.859, 6.522], [6.428, 7.874, 8.383], [5.076, 3.48, 5.894], [2.205, 9.547, 5.982], [0.645, 10.102, 5.826], [0.906, 2.618, 6.156], [0.977, 9.071, 8.793], [0.717, 1.18, 5.354], [1.47, 7.399, 10.679], [3.995, 2.358, 6.423], [5.842, 6.102, 6.461], [2.51, 2.918, 6.03], [4.596, 0.791, 8.805], [4.78, 0.782, 10.386], [0.59, 2.769, 7.776], [10.373, 3.712, 5.48], [2.85, 1.859, 11.734], [10.183, 8.895, 5.131], [9.753, 3.834, 13.535], [5.411, 2.076, 12.694], [4.653, 3.563, 10.475], [9.816, 4.626, 21.047], [6.556, 0.774, 16.984], [4.575, 4.749, 17.54], [2.827, 5.828, 17.229], [1.067, 0.491, 21.34], [6.316, 8.399, 22.437], [2.812, 3.152, 22.439], [6.316, 9.873, 21.048], [4.572, 0.823, 18.998], [9.812, 2.119, 18.68], [6.315, 1.9, 20.854], [1.146, 0.767, 19.234], [8.28, 8.337, 18.789], [4.564, 1.856, 22.812], [1.066, 1.861, 22.812], [0.879, 8.353, 18.75], [6.339, 2.147, 18.596], [9.815, 3.154, 22.44], [2.817, 9.876, 21.054], [9.855, 6.958, 18.63], [6.312, 3.151, 22.439], [6.592, 0.324, 14.101], [1.066, 7.109, 22.813], [9.819, 8.403, 22.441], [8.053, 9.882, 17.591], [2.816, 1.903, 20.854], [10.328, 5.907, 17.022], [4.565, 0.489, 21.339], [4.563, 5.737, 21.333], [8.769, 5.536, 13.125], [6.319, 7.149, 20.85], [4.554, 6.235, 19.17], [8.061, 1.856, 22.811], [1.095, 9.859, 17.461], [3.143, 8.912, 17.853], [4.603, 10.138, 17.215], [8.066, 7.106, 22.806], [1.065, 5.742, 21.337], [6.525, 7.116, 18.737], [1.062, 4.303, 22.866], [6.19, 5.89, 17.199], [1.806, 1.91, 14.695], [1.702, 5.142, 12.016], [4.564, 4.297, 22.86], [2.725, 2.224, 18.816], [1.079, 5.93, 19.307], [9.822, 1.905, 20.856], [2.816, 8.401, 22.439], [4.346, 1.242, 15.549], [4.456, 3.422, 19.042], [8.912, 6.704, 14.702], [7.981, 0.684, 19.202], [8.064, 4.298, 22.862], [1.868, 4.974, 14.601], [9.818, 9.876, 21.053], [9.763, 8.553, 16.693], [8.124, 5.906, 19.227], [6.315, 4.623, 21.047], [2.623, 7.155, 18.763], [9.4, 1.362, 14.462], [4.567, 7.104, 22.806], [2.814, 7.152, 20.852], [9.826, 7.155, 20.853], [9.83, 0.55, 17.371], [8.064, 5.738, 21.335], [6.024, 8.946, 18.004], [2.812, 4.625, 21.051], [8.065, 0.487, 21.339], [4.568, 9.546, 22.864], [8.064, 9.548, 22.865], [1.068, 9.551, 22.869], [1.16, 4.604, 16.519], [1.017, 3.274, 18.393], [4.987, 9.113, 15.472], [3.879, 10.123, 12.818], [1.182, 3.244, 13.393], [0.228, 8.747, 12.316], [5.506, 6.943, 12.421], [7.528, 4.341, 16.845], [8.125, 3.118, 18.405], [3.032, 3.313, 16.674], [3.303, 9.105, 14.447], [10.164, 3.298, 16.107], [9.868, 8.999, 13.986], [5.675, 0.106, 12.106], [0.493, 0.226, 14.329], [6.173, 2.052, 15.048], [6.927, 5.624, 12.632]]}, "structure_after_r2SCAN": {"cell_angstrom": [10.5, 10.5, 28.0], "elements": "Si Si Si O O Si O Si O O O O O Si O Si O Si O O O Si O O Si O O O O O Si Si Si O Si Si O Si O O O O Si O Si O O O O O Si Si O O O Si Si O O O Si O O Si O O O O O O O O O O Hf O Hf Hf Hf O O Hf O O O O O O Hf Hf O Hf Hf O O Hf Hf O O Hf Hf Hf O O O Hf O Hf O Hf Hf O O O O O Hf O O Hf O O O O O O O O O O Hf O O O O O Hf O O Hf O O O Hf O O O Li Li Sc Li O O Li O O Sc Sc Sc O", "tags": "0111111110000101010111011111001000110011111001111100000000010000100101112111222211211221122121221212212121112212111211221111212112112221212222211111111111111111", "positions_angstrom": [[6.223, 4.49, 6.499], [5.926, 4.293, 9.607], [8.249, 2.467, 9.824], [3.89, 6.576, 13.089], [1.275, 10.494, 12.342], [2.965, 5.259, 13.14], [9.716, 3.123, 9.962], [3.229, 1.887, 15.466], [1.904, 9.587, 15.28], [4.187, 0.811, 5.849], [7.568, 8.087, 5.95], [6.368, 3.982, 8.027], [7.666, 4.291, 5.751], [6.629, 9.244, 14.363], [9.73, 7.758, 7.432], [4.361, 2.794, 11.836], [4.166, 2.169, 8.043], [9.627, 2.851, 14.611], [9.373, 4.705, 7.686], [6.201, 3.275, 16.438], [3.91, 3.927, 12.947], [2.232, 8.448, 9.684], [4.89, 8.663, 6.304], [2.952, 0.927, 16.819], [9.398, 8.099, 14.92], [5.562, 5.897, 9.845], [6.6, 8.414, 13.006], [7.925, 8.868, 15.308], [3.679, 10.112, 8.142], [10.27, 10.38, 7.159], [7.636, 0.368, 8.897], [9.988, 9.17, 8.173], [6.169, 7.696, 6.759], [6.127, 0.39, 8.324], [5.201, 7.494, 9.452], [0.885, 5.835, 10.88], [9.416, 6.224, 5.402], [9.2, 7.764, 5.897], [8.276, 1.768, 8.319], [0.824, 5.041, 9.441], [3.57, 7.626, 9.079], [2.72, 9.714, 10.51], [2.78, 0.225, 11.796], [8.571, 9.499, 8.85], [10.389, 3.931, 8.698], [5.491, 8.326, 10.774], [7.729, 0.988, 10.478], [7.271, 3.659, 10.281], [9.962, 5.942, 11.618], [8.132, 3.589, 14.593], [9.216, 4.729, 6.055], [3.746, 9.859, 6.522], [6.428, 7.874, 8.383], [5.076, 3.48, 5.894], [2.205, 9.547, 5.982], [0.645, 10.102, 5.826], [0.906, 2.618, 6.156], [0.977, 9.071, 8.793], [0.717, 1.18, 5.354], [1.42, 7.39, 10.662], [3.995, 2.358, 6.423], [5.842, 6.102, 6.461], [2.51, 2.918, 6.03], [4.596, 0.791, 8.805], [4.767, 0.797, 10.373], [0.59, 2.769, 7.776], [10.373, 3.712, 5.48], [2.955, 1.89, 11.689], [10.183, 8.895, 5.131], [10.266, 3.662, 13.348], [5.609, 2.057, 12.56], [4.718, 3.57, 10.418], [10.174, 4.656, 20.633], [6.888, 0.795, 16.606], [4.941, 4.772, 17.1], [3.168, 5.833, 16.849], [1.425, 0.521, 20.926], [6.674, 8.43, 22.023], [3.17, 3.183, 22.025], [6.674, 9.903, 20.634], [4.922, 0.859, 18.631], [10.168, 2.152, 18.176], [6.673, 1.931, 20.44], [1.512, 0.792, 18.826], [8.596, 8.385, 18.492], [4.922, 1.886, 22.398], [1.424, 1.891, 22.398], [1.241, 8.346, 18.406], [6.708, 2.192, 18.196], [10.173, 3.185, 22.026], [3.175, 9.906, 20.64], [10.167, 7.001, 18.234], [6.67, 3.182, 22.025], [6.826, 0.244, 13.792], [1.424, 7.139, 22.399], [10.177, 8.434, 22.027], [8.382, 9.885, 17.249], [3.174, 1.934, 20.44], [10.507, 5.826, 16.672], [4.923, 0.519, 20.925], [4.921, 5.768, 20.919], [8.84, 5.203, 13.131], [6.677, 7.18, 20.436], [4.912, 6.236, 18.76], [8.419, 1.887, 22.397], [1.485, 9.864, 17.176], [3.504, 8.932, 17.522], [4.943, 10.183, 16.861], [8.424, 7.136, 22.392], [1.423, 5.773, 20.923], [6.854, 7.15, 18.343], [1.42, 4.333, 22.452], [6.525, 5.95, 16.77], [2.021, 1.846, 14.444], [1.982, 5.11, 11.821], [4.922, 4.328, 22.446], [3.13, 2.245, 18.427], [1.425, 5.929, 18.861], [10.18, 1.936, 20.442], [3.174, 8.432, 22.025], [4.689, 1.284, 15.179], [4.864, 3.454, 18.618], [9.051, 6.594, 14.486], [8.35, 0.739, 18.788], [8.422, 4.329, 22.448], [2.046, 5.039, 14.445], [10.176, 9.906, 20.639], [10.027, 8.427, 16.407], [8.45, 5.935, 18.808], [6.673, 4.653, 20.633], [2.986, 7.163, 18.374], [9.462, 1.286, 14.374], [4.925, 7.134, 22.392], [3.172, 7.183, 20.438], [10.184, 7.185, 20.439], [10.2, 0.481, 16.974], [8.422, 5.768, 20.921], [6.362, 8.993, 17.668], [3.17, 4.656, 20.637], [8.423, 0.518, 20.926], [4.926, 9.576, 22.45], [8.422, 9.578, 22.451], [1.426, 9.582, 22.455], [1.458, 4.625, 16.343], [1.416, 3.297, 18.101], [5.26, 9.062, 15.185], [3.968, 10.126, 12.727], [1.554, 2.99, 12.903], [0.427, 8.733, 12.097], [5.697, 6.837, 12.241], [7.924, 4.476, 16.525], [8.461, 3.165, 18.038], [3.378, 3.306, 16.311], [3.499, 8.947, 14.235], [10.429, 3.147, 16.023], [10.109, 8.896, 13.745], [5.778, -0.03, 11.958], [0.628, 0.172, 14.182], [6.517, 2.053, 14.676], [7.038, 5.473, 12.498]]}, "run_times": ["melt and quench of 2 cells with the learned potential PET-MAD, 64 runs (160 atoms): 2,253 to 5,041 s each on 4 vCPUs (AMD EPYC, Intel Xeon).", "r²SCAN relaxation, 128 runs (160 atoms): 98 to 742 s each on 16 vCPUs (AMD EPYC, Intel Xeon).", "HSE06 single point, 4 runs (160 atoms): 437 to 565 s each on 16 vCPUs (AMD EPYC)."]}